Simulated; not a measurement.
{"formula": "La2Pd3GaAs4", "space_group": "P-4m2", "property": "electric field gradients and quadrupole couplings", "method": {"name": "r²SCAN", "program": "dft", "known_error": "In our tests on 74 crystals, 83 quadrupole couplings of various elements lay typically 10% from the measured ones, and within 25% four times in five, though small ones can be far off."}, "notes": ["The gradients are for atoms at rest. Vzz is the tensor's principal value of largest size. A coupling is the size of eQVzz/h, for the isotope's tabulated quadrupole moment Q (Stone, IAEA, INDC(NDS)-0833, 2021). A site's number counts its element's sites in the structure's order."], "caution": "Some of these results are doubtful; see the notes after them.", "values": {"sites": {"La": {"Vzz_1e21_V_per_m2": 1.27, "asymmetry": 0.53, "isotope": "139La", "quadrupole_coupling_size_MHz": 6.32, "highest_NQR_line_MHz": 1.31}, "Pd1": {"Vzz_1e21_V_per_m2": null}, "Pd2": {"Vzz_1e21_V_per_m2": null}, "Ga": {"Vzz_1e21_V_per_m2": -6.58, "asymmetry": 0.0, "isotope": "69Ga", "quadrupole_coupling_size_MHz": 27.2, "highest_NQR_line_MHz": 13.6}, "As1": {"Vzz_1e21_V_per_m2": -11.7, "asymmetry": 0.0, "Vzz_axis": "along c", "isotope": "75As", "quadrupole_coupling_size_MHz": 88.1, "highest_NQR_line_MHz": 44.1}, "As2": {"Vzz_1e21_V_per_m2": -11.4, "asymmetry": 0.0, "Vzz_axis": "along c", "isotope": "75As", "quadrupole_coupling_size_MHz": 85.7, "highest_NQR_line_MHz": 42.8}, "As3": {"Vzz_1e21_V_per_m2": 10.4, "asymmetry": 0.34, "Vzz_axis": "at right angles to c", "isotope": "75As", "quadrupole_coupling_size_MHz": 78.4, "highest_NQR_line_MHz": 39.9}}}, "structure": {"cell": {"a": 4.547, "c": 9.768}, "sites": [["La", "2g", 0, 0.5, 0.2577], ["Pd", "1a", 0, 0, 0], ["Pd", "2g", 0, 0.5, 0.614], ["Ga", "1b", 0.5, 0.5, 0], ["As", "1c", 0.5, 0.5, 0.5], ["As", "1d", 0, 0, 0.5], ["As", "2g", 0, 0.5, 0.868]], "relaxed_in": "r²SCAN", "starting_structure": "a calculated one from the Alexandria database"}, "ground_state": {"method": "r²SCAN", "program": "dft", "energy_above_hull_meV_per_atom": 133, "magnetic_order": "none"}, "notes_on_the_results": {"notes": ["In 10²¹ V/m², Vzz comes out as −1.72 (asymmetry 0.00) at Pd1 and +1.13 (asymmetry 0.59) at Pd2. That isn't given as a value, since it's what is left of large parts that cancel, on which our codes have disagreed.", "By Löwdin's projections, As1's p orbital along the axis of Vzz holds 1.31 electrons, and the two across it 1.13 each on average; As2's p orbital along the axis of Vzz holds 1.32 electrons, and the two across it 1.14 each on average; As3's p orbital along the axis of Vzz holds 1.09 electrons, and the two across it 1.29 each on average. These counts move charge from anions to cations, so they compare only between sites with like neighbours, and to about 0.03 electron. In our tests such counts followed large changes of a gradient, but not always those of about 10%.", "At La and Ga, a coarser mesh of k-points may change the gradient by up to a quarter, or by 0.04 × 10²¹ V/m² where it is small."]}, "run_times": {"this_property": ["r²SCAN single point with electric field gradients, 2 runs (10 atoms): 30 s (968 k-points) and 47 s (1,960 k-points) on 16 vCPUs (Intel Xeon).", "r²SCAN single point (10 atoms, 432 k-points): 2.5 min on 4 vCPUs (Intel Xeon).", "Together these used 31 vCPU-minutes."]}}